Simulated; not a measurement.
{"formula": "V3AlH3", "space_group": "Pm-3n", "property": "plasma frequency and Fermi velocity", "method": {"name": "r²SCAN", "program": "The DFT code and BoltzTraP2 26.3.1", "known_error": "In our tests on 28 metals, its plasma frequencies missed the measured ones by 13% in the median and were mostly too high, most of all in the magnets Fe and FeSn, at 1.7 and 2.6 times the measured."}, "notes": ["BoltzTraP2 interpolated the bands from 84 irreducible k-points. The sums over the Fermi surface are at 300 K, without spin–orbit coupling. The plasma frequency is Drude's, unscreened. All electrons are taken to have one mean free path λ, which isn't calculated. Correlations that make electrons heavier are left out."], "structure": {"cell": {"a": 4.988}, "sites": [["V", "6c", 0.25, 0, 0.5], ["Al", "2a", 0, 0, 0], ["H", "6d", 0.25, 0.5, 0]], "relaxed_in": "r²SCAN", "starting_structure": "a calculated one from the Alexandria database"}, "values": {"plasma_frequency_eV": 3.88, "rms_fermi_velocity_1e5_m_per_s": 3.93, "resistivity_times_mean_free_path_1e-16_ohm_m2": 13.0}, "ground_state": {"method": "r²SCAN", "program": "dft", "energy_above_hull_meV_per_atom": 3, "magnetic_order": "none"}, "notes_on_the_results": {"notes": ["On their own k-mesh, these sums have 0.33 states per eV and atom at the Fermi level."]}, "run_times": {"this_property": ["r²SCAN single point with band energies, 3 runs (14 atoms, 500 k-points): from 9 s (bands at 40 k-points) to 15 s (bands at 84 k-points) on 4 vCPUs (Intel Xeon), summing to 36 s.", "r²SCAN single point with band energies (14 atoms, 500 k-points, bands at 320 k-points): 15 s on 16 vCPUs (Intel Xeon).", "BoltzTraP2, band interpolation and Boltzmann transport, 2 runs (14 atoms): 6 s (8 bands, 40 irreducible k-points) and 6 s (9 bands, 84 irreducible k-points) on 4 vCPUs (AMD EPYC).", "Together these used 7.2 vCPU-minutes."]}}